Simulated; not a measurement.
{"formula": "Ca4Ti3SnSi4O20", "space_group": "P-1", "property": "elastic stiffness", "method": {"name": "r²SCAN, from the stresses under strains of about 1% with the atoms relaxed, at 0 K", "program": "dft", "known_error": "In our tests of r²SCAN on semiconductors and insulators without moments, the bulk modulus was typically 6% from the measured one (167 crystals), and the shear modulus 4%, mostly too high (57)."}, "notes": ["The constants are the independent ones, in Voigt's notation, with x along a and y in the plane of a and b.", "The first three moduli are a polycrystal's, as Hill's means of Reuss's and Voigt's bounds, and they give the sound speeds and the Debye temperature. The hydrostatic bulk modulus is a single crystal's, in the limit of zero pressure. The minimum conductivity is Cahill's estimate of what vibrations alone would carry in the same solid fully disordered, at high temperature, and isn't the crystal's.", "An elastically stable crystal can still have unstable vibrations.", "The values leave out spin–orbit coupling.", "The remaining notes are on the crystal's structure and ground state.", "In a wide-gap oxide of Ti, V, Nb, Ta, Mo or W, the gap in r²SCAN is typically 0 to 15% below the measured edge of absorption, by our tests."], "values": {"bulk_modulus_GPa": 132, "shear_modulus_GPa": 69.7, "young_modulus_GPa": 178, "poisson_ratio": 0.28, "elastically_stable": true, "elastic_constants_GPa": {"C11": 243, "C12": 101, "C13": 88.9, "C22": 240, "C23": 73.3, "C33": 238, "C44": 80.2, "C55": 72.1, "C66": 87.8, "C14": 3.0, "C15": -36.9, "C16": -44.7, "C24": -36.1, "C25": -4.5, "C26": -22.2, "C34": 13.5, "C35": 7.2, "C36": -10.3, "C45": 23.6, "C46": -9.6, "C56": -16.7}, "density_g_per_cm3": 3.79, "hydrostatic_bulk_modulus_GPa": 126, "bulk_modulus_bounds_GPa": [126, 138], "shear_modulus_bounds_GPa": [60.9, 78.5], "universal_anisotropy_index": 1.5, "bulk_over_shear_modulus": 1.9, "young_moduli_along_x_y_z_GPa": [137, 166, 189], "linear_compressibilities_along_x_y_z_per_TPa": [3.06, 2.55, 2.32], "longitudinal_sound_speed_km_per_s": 7.71, "transverse_sound_speed_km_per_s": 4.29, "mean_sound_speed_km_per_s": 4.77, "debye_temperature_K": 626, "minimum_lattice_thermal_conductivity_W_per_m_K": 1.8}, "structure": {"cell": {"a": 5.46, "b": 5.493, "c": 13.005, "alpha": 92.21, "beta": 92.6, "gamma": 105.9}, "sites": [["Ca", "2i", 0.0366, 0.7052, 0.3649], ["Ca", "2i", 0.4607, 0.8037, 0.1268], ["Ti", "1a", 0, 0, 0], ["Ti", "2i", 0.247, 0.2538, 0.2472], ["Sn", "1h", 0.5, 0.5, 0.5], ["Si", "2i", 0.1955, 0.5544, 0.8776], ["Si", "2i", 0.3055, 0.9402, 0.6282], ["O", "2i", 0.0811, 0.5077, 0.1875], ["O", "2i", 0.0941, 0.9534, 0.712], ["O", "2i", 0.1953, 0.055, 0.1243], ["O", "2i", 0.2078, 0.33, 0.9547], ["O", "2i", 0.2369, 0.6677, 0.5626], ["O", "2i", 0.2544, 0.8259, 0.9439], ["O", "2i", 0.2846, 0.1578, 0.549], ["O", "2i", 0.291, 0.4467, 0.3695], ["O", "2i", 0.414, 0.546, 0.7965], ["O", "2i", 0.415, 1.0003, 0.3092]], "relaxed_in": "r²SCAN", "starting_structure": "a calculated one from the Materials Project"}, "ground_state": {"method": "r²SCAN", "program": "dft", "energy_above_hull_meV_per_atom": 1, "magnetic_order": "none"}, "run_times": {"this_property": ["r²SCAN relaxation in a fixed cell for the elastic constants, 10 runs (32 atoms, 60 k-points): from 85 s to 5.3 min (both of those: 6 steps) on 4 vCPUs, summing to 28 min.", "r²SCAN relaxation in a fixed cell for the elastic constants, 2 runs (32 atoms, 60 k-points): 15 s (3 steps) and 26 s (7 steps) on 16 vCPUs (AMD EPYC).", "r²SCAN relaxation in a fixed cell for the elastic constants (32 atoms, 60 k-points, 6 steps): 5 s on one H100 GPU.", "Together these used 2.0 vCPU-hours and 5 s of an H100."]}}